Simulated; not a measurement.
{"formula": "NaCN2H", "space_group": "Pbcm", "property": "dielectric response", "method": {"name": "r²SCAN perturbation theory, at 0 K", "program": "dft", "known_error": "In our tests against measurements, in r²SCAN, electronic permittivities of main-group and closed-shell compounds were typically 4% too high (65 crystals), and static ones under 20 were 4% off (85, mostly measured at room temperature), but no tested crystal was molecular or hydrogen-bonded."}, "notes": ["Harmonic stretches of bonds to H lie several per cent above the real ones.", "Any group that turns in the real crystal, and would add to the static permittivity, is held here in one orientation.", "The indices and the reflectance, at normal incidence, hold well below the gap and above the vibrations, and the polarisability is by Clausius and Mossotti's relation. A single permittivity is a mean over directions, and the single index and the reflectance follow from the mean electronic permittivity. The principal indices are listed lowest first, and the birefringence is their spread.", "Tensors have x along a and y in the plane of a and b, and a Born tensor is that of the atom at its site's listed position, with a row for each direction of the field. An element's sites are numbered in the structure's order.", "The listed frequencies are harmonic, at Γ and transverse, with each degenerate set given once. Stability away from Γ wasn't calculated.", "The remaining notes are on the crystal's structure and ground state.", "The gap in r²SCAN is typically 20 to 30% too narrow, by our tests."], "structure": {"cell": {"a": 3.461, "b": 10.395, "c": 6.424}, "sites": [["Na", "4c", 0.2326, 0.25, 0], ["C", "4d", 0.1964, 0.5494, 0.25], ["N", "4d", 0.119, 0.4299, 0.25], ["N", "4d", 0.2946, 0.6593, 0.25], ["H", "4d", 0.1712, 0.9133, 0.25]], "relaxed_in": "r²SCAN", "starting_structure": "a measured one from the Crystallography Open Database"}, "values": {"static_permittivity": 5.8, "electronic_permittivity": 2.48, "ionic_permittivity": 3.33, "refractive_index": 1.57, "principal_refractive_indices": [1.459, 1.5, 1.749], "birefringence": 0.29, "reflectance_below_the_gap": 0.05, "electronic_polarisability_Å3_per_formula_unit": 4.55, "static_permittivity_tensor": [[4.25, 0, 0], [0, 6.88, 0], [0, 0, 6.28]], "electronic_permittivity_tensor": [[2.25, 0, 0], [0, 3.06, 0], [0, 0, 2.13]], "born_charges_e": [{"site": "Na", "mean": 1.15, "tensor": [[1.03, 0, 0], [0, 1.36, -0.1], [0, -0.03, 1.06]]}, {"site": "C", "mean": 1.01, "tensor": [[0.25, 0.51, 0], [0.79, 2.63, 0], [0, 0, 0.15]]}, {"site": "N1", "mean": -1.29, "tensor": [[-0.68, -0.41, 0], [-0.37, -2.37, 0], [0, 0, -0.81]]}, {"site": "N2", "mean": -1.25, "tensor": [[-0.92, -0.16, 0], [-0.4, -2.05, 0], [0, 0, -0.79]]}, {"site": "H", "mean": 0.38, "tensor": [[0.33, -0.11, 0], [0.02, 0.43, 0], [0, 0, 0.38]]}], "infrared_active_frequencies_cm-1": [114, 131, 165, 172, 192, 197, 211, 212, 226, 257, 383, 599, 602, 631, 1128, 1153, 1242, 1245, 2170, 2241, 3458, 3459], "permittivity_that_each_adds": [0.29, 0.03, 0.46, 0.37, 0.0, 0.63, 0.27, 0.16, 0.62, 0.0, 0.31, 0.02, 0.02, 0.0, 0.07, 0.0, 0.01, 0.0, 0.06, 0.0, 0.0, 0.0], "other_optical_frequencies_cm-1": [65, 74, 87, 110, 116, 124, 127, 149, 150, 161, 168, 178, 202, 204, 206, 213, 217, 241, 258, 384, 413, 430, 603, 608, 632, 632, 632, 1124, 1145, 1239, 1241, 2151, 2165, 3458, 3458], "highest_polar_longitudinal_frequency_cm-1": 3467}, "ground_state": {"method": "r²SCAN", "program": "dft", "energy_above_hull_meV_per_atom": 41, "magnetic_order": "none"}, "notes_on_the_results": {"notes": ["Of the 3.33 that the ions add to the mean permittivity, 0.63 comes from the vibration at 197 cm⁻¹ (kinetic energy 60% Na and 31% N), 0.62 from that at 226 cm⁻¹ (57% Na and 33% N) and 0.46 from that at 165 cm⁻¹ (85% N). The lowest vibration that adds 0.1 or more is at 114 cm⁻¹ (66% Na and 25% N), and adds 0.29. The polar vibrations' mean frequency, weighted by what each adds and taken over inverse squares, is 189 cm⁻¹.", "The lowest optical vibration's kinetic energy is 50% Na and 44% N, and the highest one's 93% H.", "The structure's symmetry forbids piezoelectricity."]}, "run_times": {"this_property": ["r²SCAN DFPT Γ-point phonons, permittivity and Born charges with their ground state (20 atoms, 48 k-points, further k-points of its own for the field's response): 23 s on 16 vCPUs (AMD EPYC)."]}}